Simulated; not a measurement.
{"formula": "Mg6SeS5", "space_group": "C2/m", "property": "infrared spectrum", "method": {"name": "r²SCAN, from the harmonic vibrations at Γ and the Born charges", "program": "dft", "known_error": "In our tests of r²SCAN on 200 measured infrared and Raman lines of 41 crystals, half of the frequencies were within 1.6% and nine in ten within 7%, soft ones worst, but no intensity was compared with a measurement."}, "notes": ["By symmetry, the optical modes are 7Ag + 8Bg, seen in Raman spectra alone; and 7Au + 11Bu, seen in infrared spectra alone.", "The lines are at their harmonic, transverse frequencies. Stability away from Γ wasn't calculated. Intensities are areas, averaged over directions and for a mole of the formula as it's written. A relative one has the largest as 100, and is null where symmetry forbids the line. Brackets give the direction of the field that is absorbed. Only the main shares of the kinetic energy are given. A line with no motion named may still stretch bonds.", "The remaining notes are on the crystal's structure and ground state.", "The gap in r²SCAN is typically 20 to 30% too narrow, by our tests."], "caution": "Some of these results are doubtful; see the notes after them.", "structure": {"cell": {"a": 6.431, "b": 11.138, "c": 6.429, "beta": 109.48}, "sites": [["Mg", "4i", 0.2569, 0, 0.7463], ["Mg", "8j", 0.245, 0.3293, 0.7474], ["Se", "2a", 0, 0, 0], ["S", "2d", 0, 0.5, 0.5], ["S", "4g", 0, 0.3336, 0], ["S", "4h", 0, 0.1667, 0.5]], "relaxed_in": "r²SCAN", "starting_structure": "a calculated one from the Alexandria database"}, "values": {"infrared_active_lines": 18, "strongest_line_cm-1": 228, "its_intensity_km_per_mol": 1940, "total_intensity_km_per_mol": 6598, "highest_polar_longitudinal_frequency_cm-1": 393, "lines": [{"frequency_cm-1": 134, "symmetry": "Bu (⊥ b)", "relative_intensity": 3, "raman_active": false, "kinetic_energy": "Se 58%, Mg 29%"}, {"frequency_cm-1": 144, "symmetry": "Bu (⊥ b)", "relative_intensity": 3, "raman_active": false, "kinetic_energy": "Se 60%, Mg 24%, S 16%"}, {"frequency_cm-1": 146, "symmetry": "Au (∥ b)", "relative_intensity": 2, "raman_active": false, "kinetic_energy": "Se 57%, S 23%, Mg 20%"}, {"frequency_cm-1": 169, "symmetry": "Bu (⊥ b)", "relative_intensity": 1, "raman_active": false, "kinetic_energy": "Mg 54%, S 46%"}, {"frequency_cm-1": 169, "symmetry": "Bg", "relative_intensity": null, "raman_active": true, "kinetic_energy": "Mg 63%, S 37%"}, {"frequency_cm-1": 174, "symmetry": "Au (∥ b)", "relative_intensity": 3, "raman_active": false, "kinetic_energy": "S 51%, Mg 48%"}, {"frequency_cm-1": 176, "symmetry": "Bu (⊥ b)", "relative_intensity": 3, "raman_active": false, "kinetic_energy": "Mg 55%, S 45%"}, {"frequency_cm-1": 179, "symmetry": "Bg", "relative_intensity": null, "raman_active": true, "kinetic_energy": "Mg 81%, S 19%"}, {"frequency_cm-1": 179, "symmetry": "Ag", "relative_intensity": null, "raman_active": true, "kinetic_energy": "Mg 89%"}, {"frequency_cm-1": 182, "symmetry": "Bg", "relative_intensity": null, "raman_active": true, "kinetic_energy": "Mg 78%, S 22%"}, {"frequency_cm-1": 193, "symmetry": "Bg", "relative_intensity": null, "raman_active": true, "kinetic_energy": "Mg 72%, S 28%"}, {"frequency_cm-1": 198, "symmetry": "Ag", "relative_intensity": null, "raman_active": true, "kinetic_energy": "Mg 93%"}, {"frequency_cm-1": 204, "symmetry": "Bu (⊥ b)", "relative_intensity": 1, "raman_active": false, "kinetic_energy": "S 51%, Mg 43%"}, {"frequency_cm-1": 204, "symmetry": "Bu (⊥ b)", "relative_intensity": 12, "raman_active": false, "kinetic_energy": "Mg 53%, S 37%"}, {"frequency_cm-1": 213, "symmetry": "Bg", "relative_intensity": null, "raman_active": true, "kinetic_energy": "S 79%, Mg 21%", "motion": "stretches Mg–S"}, {"frequency_cm-1": 214, "symmetry": "Au (∥ b)", "relative_intensity": 31, "raman_active": false, "kinetic_energy": "Mg 61%, S 25%"}, {"frequency_cm-1": 228, "symmetry": "Bu (⊥ b)", "relative_intensity": 100, "raman_active": false, "kinetic_energy": "S 52%, Mg 48%", "motion": "stretches Mg–S"}, {"frequency_cm-1": 230, "symmetry": "Au (∥ b)", "relative_intensity": 63, "raman_active": false, "kinetic_energy": "S 63%, Mg 33%", "motion": "stretches Mg–S"}, {"frequency_cm-1": 233, "symmetry": "Bu (⊥ b)", "relative_intensity": 92, "raman_active": false, "kinetic_energy": "Mg 55%, S 42%", "motion": "stretches Mg–S"}, {"frequency_cm-1": 234, "symmetry": "Bg", "relative_intensity": null, "raman_active": true, "kinetic_energy": "Mg 52%, S 48%"}, {"frequency_cm-1": 250, "symmetry": "Ag", "relative_intensity": null, "raman_active": true, "kinetic_energy": "Mg 53%, S 47%"}, {"frequency_cm-1": 257, "symmetry": "Au (∥ b)", "relative_intensity": 3, "raman_active": false, "kinetic_energy": "Mg 62%, S 38%"}, {"frequency_cm-1": 262, "symmetry": "Ag", "relative_intensity": null, "raman_active": true, "kinetic_energy": "S 60%, Mg 40%"}, {"frequency_cm-1": 264, "symmetry": "Au (∥ b)", "relative_intensity": 3, "raman_active": false, "kinetic_energy": "Mg 53%, S 45%", "motion": "stretches Mg–S"}, {"frequency_cm-1": 265, "symmetry": "Bu (⊥ b)", "relative_intensity": 1, "raman_active": false, "kinetic_energy": "S 61%, Mg 26%"}, {"frequency_cm-1": 266, "symmetry": "Ag", "relative_intensity": null, "raman_active": true, "kinetic_energy": "Mg 80%, S 20%", "motion": "stretches Mg–S"}, {"frequency_cm-1": 271, "symmetry": "Bg", "relative_intensity": null, "raman_active": true, "kinetic_energy": "S 82%, Mg 18%", "motion": "stretches Mg–S"}, {"frequency_cm-1": 276, "symmetry": "Bu (⊥ b)", "relative_intensity": 5, "raman_active": false, "kinetic_energy": "S 65%, Mg 27%", "motion": "stretches Mg–S"}, {"frequency_cm-1": 277, "symmetry": "Au (∥ b)", "relative_intensity": 9, "raman_active": false, "kinetic_energy": "Mg 85%"}, {"frequency_cm-1": 284, "symmetry": "Ag", "relative_intensity": null, "raman_active": true, "kinetic_energy": "S 55%, Mg 45%", "motion": "stretches Mg–S"}, {"frequency_cm-1": 288, "symmetry": "Bg", "relative_intensity": null, "raman_active": true, "kinetic_energy": "S 86%", "motion": "stretches Mg–S"}, {"frequency_cm-1": 301, "symmetry": "Bu (⊥ b)", "relative_intensity": 4, "raman_active": false, "kinetic_energy": "S 88%", "motion": "stretches Mg–S"}, {"frequency_cm-1": 362, "symmetry": "Ag", "relative_intensity": null, "raman_active": true, "kinetic_energy": "Mg 100%"}]}, "ground_state": {"method": "r²SCAN", "program": "dft", "energy_above_hull_meV_per_atom": 9, "magnetic_order": "none"}, "notes_on_the_results": {"notes": ["The second strongest line, at 233 cm⁻¹, is 92% as strong as the strongest, so a small error could make them change places.", "The Born charges, as means over directions and each element's atoms, are 2.32 for Mg, −2.17 for Se and −2.35 for S."]}, "run_times": {"this_property": ["r²SCAN DFPT Γ-point phonons, permittivity and Born charges with their ground state (12 atoms, 36 k-points, 360-point k-mesh for the field's response in a reduced basis): 5.9 min on 16 vCPUs (Intel Xeon)."]}}